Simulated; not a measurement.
{"formula": "HfZrTiZn", "space_group": "P4mm", "property": "optical response and colour of a metal", "method": {"name": "r²SCAN", "program": "dft", "known_error": "In our tests on 21 metals, its reflectance near 633 nm missed the measured one by 4 percentage points in the median, but by 19 to 28 in copper, TiN and AuAl₂, and in an earlier test by 38 in VN."}, "notes": ["The spectrum is that of independent particles, without local fields or spin–orbit coupling. The free electrons' damping isn't calculated, but taken as 0.1 eV. The transitions between bands are smeared by 0.1 eV, and their lifetimes, which would smooth peaks and dips, are left out.", "A reflectance is a flat surface's at normal incidence, and the colour is that of its mirror reflection in daylight. They and ε are means over polarisations. The film is free-standing and has that mean ε, and the sunlight is AM1.5G. The sphere is far smaller than the wavelength, and a value for a range is a mean over photon energy. The dip is the lowest clear local minimum from 390 to 750 nm, and its place is only rough.", "The lowest plasmon is taken as the first energy at which ε₁ rises through zero with an ε₂ under 2, or under 5 if that zero is sharp. The strongest peak of energy loss can lie far higher. Over 8 eV ε₁ often grazes zero, so the plasmon can be many eV wide, and another zero could have counted. Its energy hasn't been tested against measurement."], "values": {"unscreened_plasma_energy_of_free_electrons_eV": 3.7, "least_unscreened_plasma_energy_over_polarisations_eV": 2.76, "polarisation_of_plasmon_and_onset": "across c", "lowest_plasmon_eV": 15.82, "interband_onset_eV": null, "reflectance_percent": {"450 nm": 45, "550 nm": 55, "633 nm": 63, "650 nm": 65}, "permittivity_at_633_nm": {"ε1": -9.0, "ε2": 20}, "dip_in_reflectance": {"wavelength_nm": 460, "reflectance_percent": 45}, "interband_ε2": {"0.5 eV": 59, "0.75 eV": 39, "1 eV": 34, "1.25 eV": 38, "1.5 eV": 37, "2 eV": 18, "3 eV": 17, "5 eV": 9.2}, "plasmonic_quality_−ε1/ε2_at_633_nm": 0.46, "colour_CIELAB": {"L*": 79, "a*": 5, "b*": 10, "C*": 11}, "sunlight_absorbed_by_an_opaque_piece_percent": 40, "daylight_through_a_10_nm_film_percent": 29, "width_of_hyperbolic_range_eV": 0.0, "absorption_of_a_small_sphere_in_water_um2_per_um3": {"400 to 700 nm": 16, "700 to 1350 nm": 3.9}, "mean_interband_ε2_from_800_to_2500_nm": 39}, "structure": {"cell": {"a": 3.13, "c": 7.831}, "sites": [["Hf", "1a", 0, 0, 0], ["Zr", "1b", 0.5, 0.5, 0.2915], ["Ti", "1b", 0.5, 0.5, 0.7456], ["Zn", "1a", 0, 0, 0.5399]], "relaxed_in": "r²SCAN", "starting_structure": "a calculated one from the Alexandria database"}, "ground_state": {"method": "r²SCAN", "program": "dft", "energy_above_hull_meV_per_atom": 55, "magnetic_order": "none"}, "notes_on_the_results": {"notes": ["The free electrons' plasma energy is 3.70 eV (4.1 across c and 2.8 along c). The plasmon is given for light polarised across c, where the crystal conducts best. That polarisation's ε₁ first rises through zero at 0.90 eV, but with an ε₂ of 35 that is too damped to count as a plasmon. The lowest zero that is sharp, or has little loss, is the plasmon at 15.82 eV.", "Up to 8 eV, the mean ε₂ of the transitions between bands has local peaks of 17 at 3.0 eV and 11 at 4.8 eV. For light polarised across c, the ε₂ of the transitions between bands is already over 1 at 0.3 eV, the lowest energy that is looked at, so no onset is given. A clear window, in which it stays under 1 just above the plasmon, is looked for only where the plasmon lies under 5 eV.", "At 633 nm, depending on the polarisation, it reflects 62% across c and 67% along c, a contrast of 5 points.", "Between 0.5 and 5 eV, a small sphere of it in water absorbs with its most prominent peak at 4.24 eV, where its cross-section for each volume is 54 μm² per μm³ and ε is −1.6 + 6.6i for the polarisation that absorbs most. The sphere's plasmon needs ε₁ near −3.5 and a small ε₂.", "From 0.3 eV, the lowest energy that is looked at, to 0.63 eV, ε₁ is negative for one polarisation and positive for another, and that is the widest of several such stretches. But to count as hyperbolic it has to be larger in size than ε₂ in both, and no such range is 0.05 eV wide. Within that stretch it comes nearest at 0.38 eV, where ε is −68 + 89i across c and 11 + 93i along c."]}, "run_times": {"this_property": ["r²SCAN single point with independent-particle optics (4 atoms, 768 k-points, 192-point k-mesh for the optics, 70 bands, k·p interpolation between the k-points): 33 s on 4 vCPUs (AMD EPYC)."]}}